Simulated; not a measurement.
{"property": "adsorption energy", "adsorbate": "Sn(NMe2)4", "adsorbate_name": "tetrakis(dimethylamido)tin", "adsorbate_formula": "C8H24N4Sn", "surface": "TiN(111), with a full layer of O in the places of the next N, and H on one O in three", "series": ["Adsorption of the compounds M(NMe2)4 on TiN(111), with a full layer of O in the places of the next N, and H on one O in three, changing the central atom M", "Adsorption of Sn(NMe2)4 on the metals, nitrides and oxides that meet in selective deposition, changing the surface", "Adsorption of Sn(NMe2)4 on TiN(111), changing how the surface is ended"], "definition": "The energy of the slab with one adsorbate, less those of the relaxed clean slab and the free adsorbate, so that a negative one means binding. It has no zero-point, thermal or spin–orbit term.", "method": "Plane-wave PAW DFT, with a dipole correction and Gaussian smearing of 0.2 eV, extrapolated to none. r²SCAN+rVV10 relaxed the slabs at a cutoff of 570 eV with a shifted 2×2 mesh, and their energies are single points with a shifted 3×3 mesh. rev-vdW-DF2 and vdW-DF2 each relaxed the lowest structure and its references again, with no search of its own (so a looser form may be lower in it) and with the slab scaled to its own lattice, at 510 eV (570 for vdW-DF2). The free adsorbate is in a box, at Γ with 0.01 eV of smearing, relaxed from a conformer that the learned potential OrbMol chose. The DFT code's cutoffs are the middle of a smooth edge, and its single points have its search for lower electronic states. The slab's runs have no spin.", "slab": "The slab was cut from the bulk crystal, with 7 atomic layers, of which 4 are Ti. The lowest 3 are held at the bulk's places. A held layer of O covers its back. Its cell has 48 Ti, 36 N, 24 O and 4 H, and one adsorbate on one side, which is 1.08 per nm².", "search": "The learned potential PET-MAD with D3 and another learned potential proposed poses from 240 starts and 48 further moves. DFT took a few steps in 16 trials, and went on to relax 6. The search was for the whole molecule, and didn't look for its reactions, whose products may lie much lower. Starts were put in contact, so a barrier may lie between the gas and a structure here.", "known_errors": "This sort of face wasn't checked against measurements. On others r²SCAN+rVV10 mostly bound small adsorbates too strongly, with mean errors of 23% for atoms, radicals and CO on bare metals, 31% for other molecules there and 41% on bare conducting compounds. Against the RPA on its own structures, on Cu, Ru, Mo and TiN, r²SCAN+rVV10 bound molecules more strongly by 0.42 eV on average (44%, in 38 cases), and atoms and radicals by 0.45 eV (12%, in 17). rev-vdW-DF2 did so by 21% and 13%. In 70 random cases, two searches that were at least as thorough as this one differed by over 0.05 eV in five (by up to 1.2 eV, or about 50%), and in a sixth only one of them found a minimum with the molecule whole. So a lower structure is missed in a few per cent or more. In 25 cases, 1.3 to 2 times the area moved the energy by 0.02 eV on average (1%), and 0.19 at most. On ten metallic faces two more held layers moved CO's and O's energies by 0.06 eV on average (2%), and by 0.13 at most.", "notes": ["The full, ordered layer is an idealised ending."], "adsorption_energy_eV": {"r²SCAN+rVV10": -0.85, "rev-vdW-DF2": -0.71, "vdW-DF2": -1.15}, "agreement": "The 3 functionals agree on the sign. They span 0.44 eV, or 52% of r²SCAN+rVV10's value.", "lower_product_from_another_start": {"about": "So in r²SCAN+rVV10 the whole adsorbate is at best metastable. The barrier to this wasn't calculated and may be high, and other products may lie lower.", "binding": "It is split into C6H20N3Sn (with H2 from the slab, with no bond to the surface) and C2H7N (with H from the slab, with no bond to the surface). Within the adsorbate 1 Sn–N bond opened. Within the slab 3 O–H bonds opened.", "energy_from_the_same_zero_eV": {"r²SCAN+rVV10": -4.79, "rev-vdW-DF2": -4.64, "vdW-DF2": null}, "why_null": {"vdW-DF2": "It didn't keep this form in that functional. It is split into C2H6NSn (with no bond to the surface) and 3 × C2H7N (with H from the slab, with no bond to the surface). Within the adsorbate 3 Sn–N bonds opened. Within the slab 3 O–H bonds opened."}}, "log10_of_the_desorption_rate_per_s": {"about": "Only an estimate, which takes the binding energy for the barrier. Its prefactor of 1e16 per second is assumed, and could be off by two or three powers of ten. Each 0.1 eV of error in the energy is about another, and r²SCAN+rVV10 mostly binds too strongly, so the true rate is probably higher, and may lie outside the range. A reaction may come first.", "150 °C": {"r²SCAN+rVV10": 6, "range_over_the_functionals": [2, 8]}, "300 °C": {"r²SCAN+rVV10": 9, "range_over_the_functionals": [6, 10]}}, "in_r²SCAN+rVV10": {"geometry": {"about": "A bond here is a distance within 0.4 Å of the sum of two covalent radii, or 0.3 Å with H.", "binding": "No atom of it is within bonding distance of the surface, and it has no ordinary hydrogen bond.", "pair_that_comes_nearest_to_a_bond_ang": {"adsorbate H to surface Ti": 3.21}, "height_of_its_lowest_C_over_the_outermost_O_ang": 2.84, "largest_move_in_the_slab_but_for_H_ang": {"O": 0.01}, "shortest_distance_to_its_periodic_images_ang": 3.59}, "parts_of_the_energy_eV": {"straining_the_slab": 0.0, "straining_the_adsorbate": 0.03, "between_its_periodic_images_without_the_slab": -0.05, "joining_the_two_in_those_shapes": -0.83}, "rVV10's_term_within_the_whole_eV": -0.64, "bader_charges_e": {"net_on_the_adsorbate's_atoms": 0.01}, "dipole_of_the_free_adsorbate_debye": 0.0, "work_function_clean_and_covered_eV": [3.53, 3.58], "d_band_centre_of_the_clean_site_from_the_fermi_level_eV": {"Ti": 0.75}, "other_relaxed_structures": [{"binding": "No atom of it is within bonding distance of the surface, and it has no ordinary hydrogen bond.", "energy_from_the_same_zero_eV": -0.77}], "structure": {"about": "In Å, from the slab's nearest atom, with z along the outward normal.", "cell_ang": [[10.347, 0.0, 0.0], [-5.174, 8.961, 0.0], [0.0, 0.0, 34.0]], "adsorbate": ["Sn 0.37 -2.63 3.53", "C 0.70 -1.06 6.06", "N 0.75 -2.41 5.52", "C 1.85 -3.17 6.08", "H 1.65 -0.51 5.93", "H 0.49 -1.09 7.14", "H -0.09 -0.48 5.58", "H 1.92 -4.15 5.61", "H 1.71 -3.32 7.16", "H 2.83 -2.66 5.95", "C 0.29 -5.06 1.81", "N 0.44 -4.63 3.18", "C -0.18 -5.55 4.12", "H 0.60 -4.27 1.12", "H -0.75 -5.32 1.55", "H 0.89 -5.96 1.60", "H 0.33 -6.52 4.09", "H -0.12 -5.17 5.14", "H -1.24 -5.74 3.89", "C 1.77 -0.45 2.02", "N 1.68 -1.89 2.16", "C 2.98 -2.53 2.06", "H 2.15 -0.18 1.03", "H 0.79 0.01 2.16", "H 2.45 0.01 2.76", "H 3.41 -2.35 1.06", "H 2.88 -3.61 2.21", "H 3.70 -2.16 2.80", "C -2.41 -1.56 4.12", "N -1.31 -1.56 3.17", "C -1.77 -1.52 1.80", "H -2.04 -1.68 5.14", "H -3.13 -2.38 3.93", "H -2.97 -0.62 4.06", "H -0.95 -1.69 1.10", "H -2.22 -0.54 1.55", "H -2.54 -2.28 1.57"], "nearest_atoms_of_the_slab": ["H 0.00 0.00 0.00", "H 2.56 -4.45 0.00", "O 2.57 -1.48 -1.09", "H -2.60 -4.47 0.00", "O -0.02 -2.98 -1.08", "O 2.57 1.50 -1.08", "O -2.61 -1.49 -1.09", "O -0.02 -5.97 -1.09", "O 5.15 -2.98 -1.08", "O -0.02 0.01 -0.97", "O 2.57 -4.47 -0.97", "H 5.15 0.00 0.00", "Ti 3.47 -2.91 -2.10", "Ti 0.77 -4.47 -2.11", "O -2.61 -4.47 -0.96", "O -2.61 1.50 -1.08", "Ti 3.35 0.01 -2.11", "Ti -1.71 -2.91 -2.10", "O 5.15 0.01 -0.96", "Ti 0.88 -1.55 -2.10", "Ti -1.82 0.01 -2.10", "Ti 0.88 1.57 -2.09", "Ti -1.71 -6.03 -2.10"]}}, "as_the_other_functionals_relaxed_it": {"rev-vdW-DF2": {"lattice_longer_by_percent": 0.1, "distance_from_its_H_to_Ti_ang": 3.29}, "vdW-DF2": {"lattice_longer_by_percent": 2.5, "binding": "No atom of it is within bonding distance of the surface. It accepts 1 hydrogen bond.", "distance_from_its_H_to_O_ang": 2.29}}, "orbital_levels_from_the_vacuum_eV": {"about": "An empty level within 1.2 eV of the vacuum is left out.", "r²SCAN+rVV10": {"free_adsorbate": {"highest_filled": -4.72}}}, "runs_below": "They are those on the slab with its adsorbate, and any that ran out of memory. The references' had like inputs, and are left out with their warnings. The first steps were stopped after six on purpose, which the DFT code can call a failure.", "run_times": ["run in the DFT code that needed more memory: 44 s on 8 vCPUs (AMD EPYC).", "relaxations with a learned potential, and not DFT (149 atoms): 66 s on one shared H100.", "search for poses with the learned potential PET-MAD-S 1.6.0 and D3 (149 atoms): 1,744 s on 16 vCPUs (AMD EPYC).", "r²SCAN+rVV10 first steps from several poses in the DFT code, 4 runs (149 atoms): 947 to 2,410 s each on 8 vCPUs (AMD EPYC, Intel Xeon).", "r²SCAN+rVV10 relaxation, 5 runs (149 atoms): 112 to 1,524 s each on 8 vCPUs (AMD EPYC, Intel Xeon).", "r²SCAN+rVV10 single point, 3 runs (149 atoms): 264 to 424 s each on 16 vCPUs (AMD EPYC).", "rev-vdW-DF2 relaxation, 2 runs (149 atoms): 576 to 659 s each on 8 vCPUs (AMD EPYC, Intel Xeon).", "rev-vdW-DF2 single point, 2 runs (149 atoms): 67 to 70 s each on 16 vCPUs (AMD EPYC).", "vdW-DF2 relaxation, 2 runs (149 atoms): 516 to 804 s each on 8 vCPUs (AMD EPYC).", "vdW-DF2 single point, 2 runs (149 atoms): 107 to 201 s each on 16 vCPUs (AMD EPYC)."]}